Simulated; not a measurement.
{"formula": "LiCl·H2O", "space_group": "Cmcm", "property": "point defect", "of": {"defect": "interstitial O"}, "method": {"name": "HSE06 supercell at one k-point, with the atoms held where r²SCAN left them after a search in PBEsol, and corrected for its size", "program": "VASP 6.6.1, with our DFT code for the band gap and the permittivities, and pydefect 0.10.1 for the correction"}, "notes": ["Charges from +2 to −2 were calculated, in a supercell of 80 atoms whose images lie 10.7 Å apart. There, at one mean-value k-point, away from Γ, VASP relaxed 16 defect structures with PBEsol, and then, with r²SCAN, the best at each charge that the defect held. A relaxation stops, often at its first step in the second functional, once it is predicted to gain under 4 meV more in the first or 8 meV in the second, and that gain is counted. One that runs out of steps may have up to 50 meV left. The size correction (after Kumagai and Oba) uses a static permittivity of 8.6 to 9.5 by axis.", "Each charge's spin was chosen at a k-point that splits degenerate levels, and in PBEsol unless another came close there, so a higher one may be the true one. Only its likeliest places were calculated, so a lower one may have been missed. Only the nearest neighbours are listed, so longer bonds may be left out.", "The remaining notes are on the crystal's structure and ground state.", "The gap in r²SCAN is typically 20 to 30% too narrow, by our tests."], "caution": "Some of these results are doubtful; see the notes after them.", "structure": {"cell": {"a": 7.592, "b": 7.681, "c": 7.591}, "sites": [["Li", "4a", 0, 0, 0], ["Li", "4c", 0, 0.3197, 0.25], ["O", "8f", 0, 0.2652, 0.507], ["H", "16h", 0.1004, 0.3147, 0.5705], ["Cl", "8g", 0.2389, 0.0248, 0.25]], "relaxed_in": "r²SCAN", "starting_structure": "a measured one from the Crystallography Open Database"}, "values": {"host_band_gap_eV": 6.94, "stable_charges": [2, 1, 0, -2], "transition_levels": [{"charges": "+2/+1", "above_valence_band_eV": 0.46, "below_conduction_band_eV": 6.48}, {"charges": "+1/0", "above_valence_band_eV": 0.87, "below_conduction_band_eV": 6.07}, {"charges": "0/-2", "above_valence_band_eV": 3.19, "below_conduction_band_eV": 3.75}]}, "ground_state": {"method": "r²SCAN", "program": "our DFT code", "energy_above_hull_meV_per_atom": 0, "magnetic_order": "none"}, "notes_on_the_results": {"notes": ["VASP then ran HSE06 on five of the defect's structures and on the perfect cell, with the atoms held. Those are the states that were stable in r²SCAN or might become so, and the hybrid hasn't tested any other charge. The valence-band top is the perfect cell's highest level, moved by r²SCAN's step from its k-point to the true top, and the gap of 6.9 eV is HSE06's by our DFT code.", "As the Fermi level rises through the gap, the defect's charge goes from +2 to +1, then 0, then −2. (+2/+1) lies 0.46 eV above the valence-band top and 6.48 eV below the conduction-band bottom. (+1/0) lies 0.87 eV above the valence-band top and 6.07 eV below the conduction-band bottom. (0/−2) lies 3.19 eV above the valence-band top and 3.75 eV below the conduction-band bottom. It takes more than one electron at once (negative U), and there the charge −1 lies 0.35 eV higher.", "Counting from the valence-band top, the study from r²SCAN's energies, in the same gap, has (+2/+1) at 0.33 eV; (+1/0) at 1.02 eV; (0/−2) at 3.14 eV.", "At a charge of −2, it has 2 H at 1.03 Å, and one Li atom has moved 1.3 Å towards it. At a charge of 0, it has 1 Cl at 1.63 Å. At a charge of +1, with one unpaired electron and 66% of the atoms' spin on one O, it has 1 Cl at 1.60 Å, and one H atom has moved 1.1 Å away from it. At a charge of +2, it has 2 Cl at 1.71 to 1.77 Å and 1 Li at 2.07 Å, and 2 H atoms have moved 0.9 to 1.0 Å off their sites.", "At a charge of +1, HSE06 leaves a force of 1.2 eV/Å, net of any in the perfect cell, on an atom, so that state might gain up to some tenths of an eV by relaxing.", "In the study in r²SCAN, the last hole at a charge of +2 and +1 is bound hardly more deeply, if at all, than one that traps itself in the perfect crystal, which gains 1.30 eV with its self-interaction avoided. So it may belong or pass to the host, and those charges may not be stable. HSE06 often makes so wide a gap too narrow, by a few tenths of an eV or, in the widest, by over 2 eV, so levels may lie further from one edge or both than is given, and one just inside the true gap may be missed."], "on_the_method": {"known_error": "This sort of defect wasn't checked systematically, but donors' levels deeper than 0.1 eV were 0.3 eV from measured ones on average, and anion vacancies' 0.5 eV."}}, "run_times": {"this_property": ["Our DFT code, r²SCAN single point (20 atoms, 36 k-points): 7 s on 4 vCPUs (AMD EPYC).", "Our DFT code, HSE06 single point with band energies (20 atoms, 32 k-points, bands at 1 k-point): 22 s on 16 vCPUs (AMD EPYC).", "Our DFT code, r²SCAN single point with band energies (20 atoms, 108 k-points, bands at 4 k-points): 10 s on 4 vCPUs (AMD EPYC).", "Our DFT code, r²SCAN DFPT Γ-point phonons, permittivity and Born charges with their ground state (20 atoms, 36 k-points, further k-points of its own for the field's response): 22 s on 16 vCPUs (AMD EPYC).", "pydefect, finite-size charge corrections, 20 runs: 2 to 3 s each on 4 vCPUs, summing to 45 s.", "Its runs, timed or not, include those on the perfect crystal, and the semilocal search for the defect's structures."]}}